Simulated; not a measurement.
{"formula": "Ag5AuTe3", "space_group": "C2/c", "property": "orbital make-up of the electronic states", "method": {"name": "r²SCAN, with Löwdin's projections of the states", "program": "our DFT code", "known_error": "In our tests on 61 crystals, our DFT code and VASP agreed within 0.05 eV on a centre and 1 point on a share nine times in ten, but another choice of orbitals often changes a share by 10 to 60% of itself, and typically moves a centre by 0.1 eV, or by 0.3 for an early metal's d and 0.7 for a metal's p."}, "notes": ["Our DFT code projects the states on free atoms' orbitals, made orthogonal by Löwdin's method, and our own script averages over energy, so counts and shares are approximate.", "A shell's centre is the mean energy of the middle 80% of its filled states, over all its element's atoms, and its marks are the means around their 10% and 90% points. Its count includes its share of the bonds, so a formally empty shell has one too.", "Energies are from the Fermi level, and states are counted down to −12 eV, or −17 for Te 5s and Te 5p. A shell may have gaps between its marks, so its centre is a mean and needn't be a level. Weight in a distant band can pull a mark far out, and the centre too.", "Densities of states are of both spins, and are converged to about 5%, except beside narrow peaks and in dips. Those at the Fermi level are averaged over about 0.1 eV, so beside a steep edge they take in its tail.", "The rest of the states lies in shells that aren't named, such as most elements' outer s, or in no orbital, as between the atoms. Most metals' empty p shells aren't projected on, so their neighbours' counts and shares take in part of that weight.", "These states are calculated without spin–orbit coupling, which would split Au 5d and Te 5p.", "The remaining notes are on the crystal's structure and ground state.", "r²SCAN puts Cu's and Ag's filled d levels too high, so such a compound's gap is typically 0.6 to 1.1 eV too narrow, and can close."], "values": {"filled_shells": {"Ag 4d": {"electrons_per_atom": 9.9, "centre_eV": -4.8, "lower_mark_eV": -5.9, "upper_mark_eV": -3.5}, "Au 5d": {"electrons_per_atom": 9.8, "centre_eV": -4.25, "lower_mark_eV": -5.7, "upper_mark_eV": -2.6}, "Te 5s": {"electrons_per_atom": 1.9, "centre_eV": -12.05, "lower_mark_eV": -12.5, "upper_mark_eV": -7.1}, "Te 5p": {"electrons_per_atom": 4.7, "centre_eV": -3.55, "lower_mark_eV": -6.2, "upper_mark_eV": -1.0}}, "states_at_the_fermi_level_per_eV_per_atom": 0.039, "mean_states_per_eV_per_atom_in_ranges_from_the_fermi_level": {"−1.5 to 0 eV": 0.32, "−0.3 to 0 eV": 0.047, "0 to 0.3 eV": 0.047, "0 to 1.5 eV": 0.24}, "shares_at_the_fermi_level_percent": {"Te 5p": 50, "Ag 4d": 10, "Te 5s": 5, "Au 5d": 4, "the rest": 31}, "states_at_the_fermi_level_per_eV_per_atom_of_its_element": {"Ag 4d": 0.007, "Au 5d": 0.015, "Te 5s": 0.006, "Te 5p": 0.058}}, "structure": {"cell": {"a": 14.924, "b": 6.066, "c": 9.98, "beta": 104.74}, "sites": [["Ag", "4e", 0, 0.2425, 0.25], ["Ag", "8f", 0.1635, 0.2492, 0.636], ["Ag", "8f", 0.1686, 0.239, 0.1442], ["Au", "4e", 0, 0.7325, 0.25], ["Te", "4a", 0, 0, 0], ["Te", "8f", 0.1676, 0.4992, 0.8811]], "relaxed_in": "r²SCAN", "starting_structure": "a calculated one from the Alexandria database"}, "ground_state": {"method": "r²SCAN", "program": "our DFT code", "energy_above_hull_meV_per_atom": 73, "magnetic_order": "none"}, "notes_on_the_results": {"notes": ["Within 1.5 eV of the Fermi level the density of states, per eV and atom and averaged over about 0.1 eV, is highest (0.56) at the lower end of that range. Within 1.5 eV of the Fermi level it is lowest (0.032) at −0.05 eV."]}, "run_times": {"this_property": ["Our DFT code, r²SCAN single point with density of states (18 atoms, 196 k-points, 1,008-point k-mesh for the density of states): 1.9 min on 16 vCPUs (AMD EPYC)."]}}